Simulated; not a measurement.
{"formula": "ScCm2NbO7", "space_group": "Imma", "property": "electric field gradients and quadrupole couplings", "method": {"name": "r²SCAN", "program": "dft", "known_error": "In our tests on 74 crystals, none a known magnet or with a U, 83 quadrupole couplings lay typically 10% from the measured ones, but small ones can be far off, and in four salts with nearly degenerate d orbitals Fe's Mössbauer splittings were mostly 1.6 to 3 times too large."}, "notes": ["The gradients are for atoms at rest. Vzz is the tensor's principal value of largest size. A coupling is the size of eQVzz/h, for the isotope's tabulated quadrupole moment Q (Stone, IAEA, INDC(NDS)-0833, 2021). A site's number counts its element's sites in the structure's order.", "Spin–orbit coupling is left out, which can move the gradients at and beside Cm. In our tests it moved some heavy elements' by next to nothing, and Bi's in Bi₂Se₃ by over half.", "The gradients are those of the magnetic state, whose order, uneven filling of the orbitals or slight distortion can give a site a gradient or an asymmetry that the structure's symmetry forbids. Where it makes a site's atoms differ, the largest is given. An NQR line leaves out the hyperfine field of that order, which would split it.", "The remaining notes are on the crystal's structure and ground state.", "Nearly all the compounds of Cm from which the hull is built are copies of like elements' compounds, so a missing competing phase is likelier than usual.", "The gap in r²SCAN is typically 20 to 30% too narrow, by our tests.", "With spin–orbit coupling a gap in r²SCAN is usually too narrow, so it needn't be nearer the real one than the gap without.", "r²SCAN can choose the wrong magnetic order, or give one to a crystal that really has none."], "caution": "Some of these results are doubtful; see the notes after them.", "values": {"sites": {"Sc": {"Vzz_1e21_V_per_m2": 4.74, "asymmetry": 0.59, "isotope": "45Sc", "quadrupole_coupling_size_MHz": 25.2, "highest_NQR_line_MHz": 5.21}, "Cm1": {"Vzz_1e21_V_per_m2": null}, "Cm2": {"Vzz_1e21_V_per_m2": null}, "Nb": {"Vzz_1e21_V_per_m2": 12.0, "asymmetry": 0.32, "Vzz_axis": "at 70° to its shortest bond (to O)", "isotope": "93Nb", "quadrupole_coupling_size_MHz": 92.9, "highest_NQR_line_MHz": 15.4}, "O1": {"Vzz_1e21_V_per_m2": -1.87, "asymmetry": 0.67, "isotope": "17O", "quadrupole_coupling_size_MHz": 1.16, "highest_NQR_line_MHz": 0.323}, "O2": {"Vzz_1e21_V_per_m2": 1.27, "asymmetry": 0.89, "isotope": "17O", "quadrupole_coupling_size_MHz": 0.788, "highest_NQR_line_MHz": 0.212}, "O3": {"Vzz_1e21_V_per_m2": 0.43, "asymmetry": 0.63, "isotope": "17O", "quadrupole_coupling_size_MHz": 0.267, "highest_NQR_line_MHz": 0.075}, "O4": {"Vzz_1e21_V_per_m2": 1.99, "asymmetry": 0.69, "isotope": "17O", "quadrupole_coupling_size_MHz": 1.23, "highest_NQR_line_MHz": 0.344}}}, "structure": {"cell": {"a": 7.392, "b": 7.51, "c": 10.52}, "sites": [["Sc", "4c", 0.25, 0.25, 0.25], ["Cm", "4a", 0, 0, 0], ["Cm", "4d", 0.25, 0.25, 0.75], ["Nb", "4b", 0, 0, 0.5], ["O", "4e", 0, 0.25, 0.1556], ["O", "4e", 0, 0.25, 0.5667], ["O", "4e", 0, 0.25, 0.8721], ["O", "16j", 0.1971, 0.0342, 0.3753]], "relaxed_in": "r²SCAN", "starting_structure": "a guess, made by putting other elements into another crystal's structure, with its cell estimated from like compounds, by learned potentials and a fit to DFT's volumes"}, "ground_state": {"method": "r²SCAN", "program": "dft", "energy_above_hull_meV_per_atom": 32, "magnetic_order": "antiferromagnetic"}, "notes_on_the_results": {"notes": ["In 10²¹ V/m², Vzz comes out as +40.5 (asymmetry 0.99) at Cm1 and −62.6 (asymmetry 0.58) at Cm2. That isn't given as a value, since the f shell may be partly filled, and this calculation can't be relied on for which of its orbitals are filled.", "By Löwdin's projections, Nb's d orbitals hold 3.00 electrons, and dxy + dx²−y² − (dxz + dyz)/2 − dz² is +0.08, with z along the axis of Vzz. These counts move charge from anions to cations, so they compare only between sites with like neighbours, and to about 0.03 electron. A positive imbalance makes Vzz more positive, but uneven p orbitals, which aren't counted, often outweigh it.", "Where the asymmetry is near 1, Vzz's sign and axis say little."]}, "run_times": {"this_property": ["r²SCAN single point with electric field gradients (22 atoms, 5×5×5 k-mesh, spin-polarised): 64 s on 16 vCPUs (Intel Xeon).", "r²SCAN single point (22 atoms, 5×5×5 k-mesh, spin-polarised): 79 s on 16 vCPUs (Intel Xeon).", "Together these used 38 vCPU-minutes."]}}